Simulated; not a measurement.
{"formula": "K2NaUSe4", "space_group": "P2/m", "property": "band gap", "method": {"name": "HSE06, without phonons or spin–orbit coupling", "program": "dft", "known_error": "We have no test on such magnets, and in our tests on four magnetic dioxides of actinides HSE06 missed the measured gap by 0.3 eV on average."}, "notes": ["Whether the gap is direct is judged in the zone of the magnetic cell, which is twice as large as the crystal's primitive cell and folds its bands.", "Spin–orbit coupling, which is left out, splits a partly filled f shell, and may change this gap markedly.", "The remaining notes are on the crystal's structure and ground state.", "A partly filled 5f shell has several states in r²SCAN, and a calculation can end in one that is up to 0.1 eV per atom above the lowest, with another gap and another ranking of the magnetic orders.", "The ground state's moments on uranium are the spins alone, without the orbital moments that spin–orbit coupling brings. The real moments on uranium, and their order, may be quite different, or they may vanish.", "r²SCAN puts the filled 5f levels of uranium too high and the empty ones too low, so the real gap may be much wider than r²SCAN's.", "r²SCAN+rVV10 can choose the wrong magnetic order, or give one to a crystal that really has none."], "values": {"band_gap_eV": 1.8, "gap_type": "indirect", "least_direct_gap_eV": 1.9, "band_gap_with_spin_orbit_eV": null}, "structure": {"cell": {"a": 7.282, "b": 4.275, "c": 7.813, "beta": 107.68}, "sites": [["K", "1a", 0, 0, 0], ["K", "1e", 0.5, 0.5, 0], ["Na", "1f", 0, 0.5, 0.5], ["U", "1g", 0.5, 0, 0.5], ["Se", "2m", 0.2664, 0, 0.7056], ["Se", "2n", 0.2826, 0.5, 0.2971]], "relaxed_in": "r²SCAN+rVV10", "starting_structure": "a calculated one from the Alexandria database"}, "ground_state": {"method": "r²SCAN+rVV10", "program": "dft", "energy_above_hull_meV_per_atom": 17, "band_gap_eV": 0.95, "band_gap_with_spin_orbit_eV": 0.8, "magnetic_order": "antiferromagnetic"}, "notes_on_the_results": {"notes": ["HSE06 with spin–orbit coupling isn't set up here for magnets. The change that the coupling makes in r²SCAN+rVV10 would leave a gap of 1.65 eV, but what it does to this partly filled shell there needn't hold in HSE06."]}, "run_times": {"this_property": ["HSE06 single point with band energies, 2 runs (16 atoms, 20 k-points, bands at 8 k-points, spin-polarised): 9.6 to 20 min each on 16 vCPUs (Intel Xeon).", "PBEsol+U single point, 2 runs (16 atoms, 6 k-points, spin-polarised): 30 s to 2.1 min each on 4 vCPUs (Intel Xeon).", "PBEsol+U search for the lowest filling of the orbitals (16 atoms, 6 k-points, spin-polarised, light settings): 2.9 min on 4 vCPUs (Intel Xeon).", "Together these used 8.3 vCPU-hours."]}}